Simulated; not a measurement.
{"formula": "NaMnBr2Cl", "space_group": "Cmcm", "property": "effective masses", "method": {"name": "r²SCAN+U+rVV10 without spin–orbit coupling or phonons, as the bare bands' conductivity masses, averaged over each edge's carriers at 300 K", "program": "The DFT code and BoltzTraP2 26.3.1", "known_error": "We have no test on magnets, whose masses depend strongly on the functional and the U."}, "notes": ["A carrier's mass is the harmonic mean over directions.", "The distance to the next band is the least at one k-point, among the states within 0.1 eV of the edge.", "The moments are held in their order, which a real crystal may have lost at 300 K. Another order, even of nearly the same energy, can halve or double a heavy mass.", "Values are capped at 50 mₑ. A heavier mass is only rough, and the interpolation's noise can make it far too light.", "These masses can depend strongly on the U, and with the same U two codes differed by a quarter in one of our tests. Real carriers in such a crystal may hop as small polarons, which are left out.", "The remaining notes are on the crystal's structure and ground state.", "In our tests on five chlorides and bromides, the gap in r²SCAN with a U was up to 1.5 eV too narrow.", "r²SCAN+U+rVV10 can choose the wrong magnetic order, or give one to a crystal that really has none."], "values": {"electron_mass_mₑ": 1.8, "electron_masses_by_direction_mₑ": {"along a": 0.61, "along c": "over 50", "along b": "over 50"}, "electron_density_of_states_mass_mₑ": 6.3, "effective_density_of_conduction_states_at_300_K_per_cm3": 4e+20, "distance_to_the_next_conduction_band_of_its_spin_eV": 0.0, "hole_mass_mₑ": 1.8, "hole_masses_by_direction_mₑ": {"along a": 0.6, "along b": "over 50", "along c": "over 50"}, "hole_density_of_states_mass_mₑ": 6.5, "effective_density_of_valence_states_at_300_K_per_cm3": 4.1e+20, "distance_to_the_next_valence_band_of_its_spin_eV": 0.0}, "structure": {"cell": {"a": 3.889, "b": 12.908, "c": 9.551}, "sites": [["Na", "4c", 0, 0.2712, 0.25], ["Mn", "4a", 0, 0, 0], ["Br", "8f", 0, 0.3632, 0.5593], ["Cl", "4c", 0, 0.9263, 0.25]], "relaxed_in": "r²SCAN+U+rVV10 (U = 1.7 eV on Mn)", "starting_structure": "a calculated one from the Alexandria database"}, "ground_state": {"method": "r²SCAN+U+rVV10", "program": "dft", "energy_above_hull_meV_per_atom": 20, "magnetic_order": "antiferromagnetic"}, "notes_on_the_results": {"notes": ["Electrons: 0.61 mₑ along a, 170 along c and 350 along b, with a harmonic mean of 1.81. Their density-of-states mass, with all bands and valleys, is 6.34 mₑ. Two bands of one spin meet at the edge, to within 5 meV.", "Holes: 0.60 mₑ along a, 82 along b and 210 along c, with a harmonic mean of 1.77. Their density-of-states mass, with all bands and valleys, is 6.46 mₑ. At the edge's own wavevector, the next band of its spin lies 0.03 eV lower. Among the states within 0.1 eV of the edge, that vertical distance falls to zero.", "The magnetic cell is twice as large as the crystal's primitive cell. That folds the bands, so the next band can be the same one, brought from another wavevector."]}, "run_times": {"this_property": ["r²SCAN+U+rVV10 single point with band energies, 6 runs (20 atoms, 80 k-points, spin-polarised): from 21 s (bands at 1 k-point) to 1.8 min (bands at 320 k-points) on 16 vCPUs, summing to 6.0 min.", "BoltzTraP2, band interpolation and Boltzmann transport (20 atoms, 16 bands, 377 irreducible k-points): 5 s on 4 vCPUs (AMD EPYC).", "Together these used 97 vCPU-minutes."]}}